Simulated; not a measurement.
{"formula": "ThPdIn", "space_group": "P-62m", "property": "relaxed structure and formation energy", "method": {"name": "r²SCAN", "program": "our DFT code", "known_error": "On alloys and other crystals with few anions or none in our tests, it missed measured formation enthalpies by 0.05 eV per atom and volumes by 1.5% on average. Its competing phases and elements may have used one too. Put on one zero, their energies agreed within 0.13 meV per atom in nine of ten, but about one magnetic run in fifty ended in another state."}, "notes": ["A learned potential took the relaxation's first steps, and DFT finished it. No distortion of lower symmetry was looked for, except any that an order of spins or orbitals brings, so the crystal may be unstable against one.", "The values with spin–orbit coupling rest on a further run, with no atom moved. All the others leave it out. In our tests on ThN and ThTe, the coupling raised the formation energy by 0.01 eV per atom in our DFT code, but by 0.06 and 0.03 in VASP.", "The hull is built from a list of measured and predicted phases of these elements, in the same method. Most of those were relaxed by a learned potential and then loosely by DFT, which in a few left the potential's cell as it was.", "In our tests the cohesive energies of 22 transition metals missed by 0.4 eV per atom on average, and a compound carries its elements' errors in proportion.", "In our tests the cohesive energies of Th to Cm missed by up to 1 eV per atom.", "The states at the Fermi level are averaged over about 0.1 eV.", "A label such as Pd1 counts that element's sites, in the structure's order.", "Our list of phases has no other structure of this formula, so none was compared.", "Thorium has no stable isotope, so this crystal is radioactive."], "values": {"formation_energy_eV_per_atom": -0.812, "energy_above_hull_meV_per_atom": 0, "cohesive_energy_eV_per_atom": 4.96, "band_gap_eV": 0.0, "states_at_fermi_level_per_eV_per_atom": 0.48, "unenhanced_sommerfeld_coefficient_mJ_per_K2_per_mol_of_atoms": 1.13, "density_g_per_cm3": 10.76, "volume_Å3_per_atom": 23.33, "magnetic_order": "none", "formation_energy_with_spin_orbit_eV_per_atom": -0.822, "band_gap_with_spin_orbit_eV": 0.0, "states_at_fermi_level_with_spin_orbit_per_eV_per_atom": 0.48, "dimensions_of_bonding": 3, "is_polar": false, "nearest_neighbours_Å": {"Pd–In": 2.81, "Th–Pd": 3.11}, "neighbours": {"Th": "5 Pd (4 at 3.11 and 1 at 3.15 Å), 6 In (2 at 3.32 and 4 at 3.46 Å) and 4 Th at 3.95 Å", "Pd1": "6 In at 2.81 Å and 3 Th at 3.15 Å", "Pd2": "3 In at 2.92 Å and 6 Th at 3.11 Å", "In": "4 Pd (2 at 2.81 and 2 at 2.92 Å), 2 In at 3.22 Å and 6 Th (2 at 3.32 and 4 at 3.46 Å)"}, "lowest_mixture_of_other_formulas": [{"formula": "Th2Pd2In", "space_group": "P4/mbm", "share_of_atoms": 0.641, "formation_energy_eV_per_atom": -0.845, "structure_is_by_analogy": true}, {"formula": "Th2Pd3In5", "space_group": "Cmc2_1", "share_of_atoms": 0.256, "formation_energy_eV_per_atom": -0.667, "structure_is_from": "Alexandria"}, {"formula": "ThIn3", "space_group": "Pm-3m", "share_of_atoms": 0.103, "formation_energy_eV_per_atom": -0.455, "structure_is_from": "the Materials Project"}], "energy_above_that_mixture_meV_per_atom": -53}, "structure": {"cell": {"a": 7.576, "c": 4.224}, "sites": [["Th", "3f", 0.416, 0, 0], ["Pd", "1a", 0, 0, 0], ["Pd", "2d", "1/3", "2/3", 0.5], ["In", "3g", 0.7544, 0, 0.5]], "relaxed_in": "r²SCAN", "before_relaxation": {"source": "a calculated one from the Open Quantum Materials Database", "space_group": "P-62m", "cell": {"a": 7.608, "c": 4.216}, "sites": [["Th", "3f", 0.4151, 0, 0], ["Pd", "1a", 0, 0, 0], ["Pd", "2d", "1/3", "2/3", 0.5], ["In", "3g", 0.7521, 0, 0.5]]}}, "notes_on_the_results": {"notes": ["The formation energy is relative to fcc Th, fcc Pd (ferromagnetic in r²SCAN, unlike the real metal; the moments lower it by about 10 meV per atom) and tetragonal In.", "The relaxed crystal is itself among the listed phases, one built by analogy with a form of CePdIn.", "No lower state came from starting with parallel or opposed spins."]}, "run_times": {"relaxation_and_ground_state": ["Our DFT code, r²SCAN single point, 10 runs (9 atoms): from 14 s (250 k-points, light settings) to 55 s (225 k-points, spin-polarised, light settings) on 4 vCPUs (AMD EPYC), summing to 4.8 min.", "Our DFT code, r²SCAN single point, 4 runs (18 atoms, spin-polarised, light settings): from 24 s (5×5×5 k-mesh) to 62 s (162 k-points) on 16 vCPUs (AMD EPYC), summing to 3.0 min.", "Our DFT code, r²SCAN relaxation (9 atoms, 225 k-points, 4 steps): 31 s on 4 vCPUs (AMD EPYC).", "Our DFT code, r²SCAN single point with band energies (9 atoms, 243 k-points, bands at 120 k-points): 17 s on 16 vCPUs (AMD EPYC).", "Our DFT code, r²SCAN single point with density of states (9 atoms, 112 k-points, 896-point k-mesh for the density of states): 24 s on 4 vCPUs (AMD EPYC).", "Our DFT code, r²SCAN+SOC single point with density of states (9 atoms, 112 k-points, 896-point k-mesh for the density of states): 34 s on 16 vCPUs (AMD EPYC).", "Together these used 84 vCPU-minutes."]}}